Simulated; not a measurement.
{"series": "Co(CH3CH(CH3)NCHCNCH(CH3)CH3)*, on the clean faces of conductors", "what_changes": "the face", "about": "These values are gathered from the members' own records, and the series may have further members that aren't given here. A pair of members is compared in the methods that have both. The methods disagree on it if two put it in opposite orders, each by more than any stated margin, and it's otherwise too close to tell if one is within that margin. Signs are counted likewise. A percentage is null where the mean size is within the margin. Agreement between methods doesn't show that they're right.", "quantities": [{"quantity": "the energy of Co(solid) + 8 CH4(g) + 2 NH3(g) → Co(CH3CH(CH3)NCHCNCH(CH3)CH3)* + 11.5 H2(g), in eV", "methods_and_checks": ["Plane-wave PAW DFT. rev-vdW-DF2 made the structures and vibrations, from starts that learned potentials proposed, and r²SCAN+rVV10, optB88-vdW and RPBE are single points on those structures. optB88-vdW is close kin to rev-vdW-DF2, so their agreement shows little, and RPBE has no dispersion, so it binds large fragments too weakly. A star marks what is adsorbed. Each fragment is alone in its cell on a clean face, where a film that grows is crowded and rough. Energies are electronic, with no zero-point energy unless they say so. Against 9 binding energies of H, O and small molecules on Ru, Rh and Ir, derived from measurements, the mean absolute error was 0.33 eV (29% of the mean size) in rev-vdW-DF2, 0.49 (43%) in r²SCAN+rVV10, 0.33 (29%) in optB88-vdW and 0.29 (25%) in RPBE. In rev-vdW-DF2, all of them were too strong. RPBE's error is mostly that of NH₃ and two alkanes, which it binds too weakly or not at all. In rev-vdW-DF2, 7 differences between them of over 0.2 eV (0.61 on average) were 25% off, and 100% had the right sign. So rev-vdW-DF2 missed our pass mark (0.2 eV and 25%, with differences under 50% off and 85% right in sign). Trends between faces are barely tested. No measured case had a halogen, a precursor or a large ligand, or was on Mo or a compound. In all 26 whole reactions that were checked against tabulated enthalpies (of metal halides, carbonyls and RuO₄), all four methods put the way from the gaseous precursor to the film too far uphill, by a mean 1.6 to 1.9 eV a molecule (47% to 57% of the mean size). Their spread doesn't show this error, and how it's shared among the steps is unknown."], "members": [{"member": "CoSi(100)", "note": "It has a moment, but r²SCAN+rVV10 would make the whole slab a magnet. So that method ran without spin, and its energy includes rev-vdW-DF2's change with spin, of -0.00 eV.", "rev-vdW-DF2": 6.02, "r²SCAN+rVV10": 7.0, "optB88-vdW": 5.96, "RPBE": 9.57}, {"member": "CoSi₂(110)", "rev-vdW-DF2": 5.23, "r²SCAN+rVV10": 6.22, "optB88-vdW": 5.17, "RPBE": 8.37}, {"member": "CoSi₂(111)", "rev-vdW-DF2": 5.49, "r²SCAN+rVV10": 6.36, "optB88-vdW": 5.47, "RPBE": 8.61}], "agreement": {"margin": 0.05, "all methods but RPBE": {"on_each_member's_sign": {"agree": 3, "disagree": 0}, "on_each_pair's_order": {"agree": 3, "disagree": 0}}, "all methods": {"on_each_member's_sign": {"agree": 3, "disagree": 0}, "on_each_pair's_order": {"agree": 3, "disagree": 0}}, "r²SCAN+rVV10 against rev-vdW-DF2": {"on_each_member's_sign": {"agree": 3, "disagree": 0}, "on_each_pair's_order": {"agree": 3, "disagree": 0}, "mean_difference": 0.947, "mean_absolute_difference_as_percent_of_the_mean_size": 17.0, "mean_absolute_difference_in_changes_between_members_as_percent_of_their_mean_size": 15.2}, "optB88-vdW against rev-vdW-DF2": {"on_each_member's_sign": {"agree": 3, "disagree": 0}, "on_each_pair's_order": {"agree": 3, "disagree": 0}, "mean_difference": -0.0467, "mean_absolute_difference_as_percent_of_the_mean_size": 0.8, "mean_absolute_difference_in_changes_between_members_as_percent_of_their_mean_size": 5.1}, "RPBE against rev-vdW-DF2": {"on_each_member's_sign": {"agree": 3, "disagree": 0}, "on_each_pair's_order": {"agree": 3, "disagree": 0}, "mean_difference": 3.27, "mean_absolute_difference_as_percent_of_the_mean_size": 58.6, "mean_absolute_difference_in_changes_between_members_as_percent_of_their_mean_size": 54.4}}}]}